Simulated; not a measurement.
{"formula": "Ru2Si3", "space_group": "Pbcn", "property": "electronic permittivity and Born charges", "method": {"name": "HSE06 perturbation theory, with the ions held, on the structure from r²SCAN", "program": "dft", "known_error": "In our tests of HSE06 on 19 crystals without moments, the electronic permittivity was typically 2% from the measured one, and at worst 35% too low."}, "notes": ["Those differ slightly, which adds to the error of any difference between the runs, and can by itself fail a check.", "The structure's stability wasn't tested in HSE06.", "The remaining notes are on the crystal's structure and ground state.", "In an intermetallic compound, boride, carbide or silicide of a transition metal, the gap in r²SCAN can be too wide as well as too narrow."], "caution": "Some of these results are doubtful; see the notes after them.", "structure": {"cell": {"a": 11.084, "b": 8.946, "c": 5.536}, "sites": [["Ru", "4c", 0, 0.0399, 0.25], ["Ru", "4c", 0, 0.5761, 0.25], ["Ru", "8d", 0.2456, 0.1877, 0.2372], ["Si", "8d", 0.0739, 0.2062, 0.9428], ["Si", "8d", 0.1328, 0.3972, 0.3964], ["Si", "8d", 0.1792, 0.0631, 0.5869]], "relaxed_in": "r²SCAN", "starting_structure": "a calculated one from the Materials Project"}, "values": {"electronic_permittivity": null, "refractive_index": null, "principal_refractive_indices": null, "birefringence": null, "reflectance_below_the_gap": null, "electronic_polarisability_Å3_per_formula_unit": null, "electronic_permittivity_tensor": null, "born_charges_e": null}, "ground_state": {"method": "r²SCAN", "program": "dft", "energy_above_hull_meV_per_atom": 0, "magnetic_order": "none"}, "notes_on_the_results": {"notes": ["The numbers that follow are only as calculated, and are too unsure to count as results. The response to a field didn't converge with the k-points of our usual mesh, and no finer one was run.", "Electronic permittivity ε∞, with the ions held: 15.68 along a, 18.46 along b and 15.74 along c, with a mean of 16.63. Well below the gap and above the vibrations, the mean gives a refractive index of 4.077, and the birefringence is 0.337.", "Born charges in e, as means over directions: Ru1 −5.84 (principal values −6.40, −6.15 and −4.95), Ru2 −5.89, Ru3 −6.41 (principal values −7.19, −6.16 and −5.88), Si1 +4.07 (principal values +3.24, +4.21 and +4.75), Si2 +4.23 (principal values +3.65, +4.28 and +4.76), Si3 +3.98 (principal values +3.33, +4.00 and +4.61).", "Where the gap without exact exchange is narrow or closed, as it is here, HSE06's electronic permittivity can be far off.", "The remaining notes are on the crystal's structure and ground state.", "Learned potentials relaxed some other structures of this formula and put them higher, and DFT didn't calculate them, so one may still be lower."]}, "run_times": {"this_property": ["HSE06 single point (40 atoms, 16 k-points): 70 s on 16 vCPUs (AMD EPYC).", "HSE06 DFPT permittivity and Born charges with their ground state (40 atoms, 16 k-points): 39 min on 32 vCPUs (AMD EPYC).", "r²SCAN DFPT permittivity and Born charges with their ground state (40 atoms, 16 k-points): 4.6 min on 16 vCPUs (AMD EPYC).", "r²SCAN DFPT permittivity and Born charges with their ground state (40 atoms, 90 k-points, further k-points of its own for the field's response): 7.2 min on 16 vCPUs (AMD EPYC).", "Together these used 25 vCPU-hours."]}}